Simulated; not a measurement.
{"formula": "TiIrCuZn", "space_group": "F-43m", "property": "relaxed structure and formation energy", "method": {"name": "r²SCAN", "program": "dft", "known_error": "On alloys and other crystals with few anions or none in our tests, it missed measured formation enthalpies by 0.05 eV per atom and volumes by 1.5% on average. Its competing phases and elements may have used any of our builds. Put on one zero, their energies agreed within 0.13 meV per atom in nine of ten, but about one magnetic run in fifty ended in another state."}, "notes": ["A learned potential took the relaxation's first steps, and DFT finished it. No distortion of lower symmetry was looked for, except any that an order of spins or orbitals brings, so the crystal may be unstable against one.", "The values with spin–orbit coupling rest on a further run, with no atom moved. All the others leave it out.", "The hull is built from a list of measured and predicted phases of these elements, in the same method. Most of those were relaxed by a learned potential and then loosely by DFT, which in a few left the potential's cell as it was.", "In our tests the cohesive energies of 22 transition metals missed by 0.4 eV per atom on average, and a compound carries its elements' errors in proportion.", "The states at the Fermi level are averaged over about 0.1 eV.", "The formation energy is relative to ω-Ti (lower in r²SCAN than its usual form), fcc Ir, fcc Cu and hcp Zn.", "Our list of phases has no other structure of this formula, so none was compared."], "values": {"formation_energy_eV_per_atom": -0.454, "energy_above_hull_meV_per_atom": 80, "cohesive_energy_eV_per_atom": 4.75, "band_gap_eV": 0.0, "states_at_fermi_level_per_eV_per_atom": 0.6, "unenhanced_sommerfeld_coefficient_mJ_per_K2_per_mol_of_atoms": 1.41, "density_g_per_cm3": 11.1, "volume_Å3_per_atom": 13.8, "magnetic_order": "none", "formation_energy_with_spin_orbit_eV_per_atom": -0.446, "band_gap_with_spin_orbit_eV": 0.0, "states_at_fermi_level_with_spin_orbit_per_eV_per_atom": 0.59, "dimensions_of_bonding": 3, "is_polar": false, "nearest_neighbours_Å": {"Ir–Zn": 2.62, "Ti–Cu": 2.62, "Ti–Ir": 2.62}, "neighbours": {"Ti": "4 Ir at 2.62 Å, 4 Cu at 2.62 Å and 6 Zn at 3.02 Å", "Ir": "4 Ti at 2.62 Å, 4 Zn at 2.62 Å and 6 Cu at 3.02 Å", "Cu": "4 Ti at 2.62 Å, 4 Zn at 2.62 Å and 6 Ir at 3.02 Å", "Zn": "4 Ir at 2.62 Å, 4 Cu at 2.62 Å and 6 Ti at 3.02 Å"}, "lowest_mixture_of_other_formulas": [{"formula": "TiIr", "space_group": "Cmmm", "share_of_atoms": 0.5, "formation_energy_eV_per_atom": -0.957, "structure_is_from": "OQMD"}, {"formula": "Cu5Zn8", "space_group": "I-43m", "share_of_atoms": 0.342, "formation_energy_eV_per_atom": -0.126, "structure_is_from": "the Materials Project"}, {"formula": "Cu3Zn", "space_group": "Pm-3m", "share_of_atoms": 0.158, "formation_energy_eV_per_atom": -0.076, "structure_is_by_analogy": true}], "energy_above_that_mixture_meV_per_atom": 80}, "structure": {"cell": {"a": 6.043}, "sites": [["Ti", "4a", 0, 0, 0], ["Ir", "4c", 0.25, 0.25, 0.25], ["Cu", "4d", 0.75, 0.75, 0.75], ["Zn", "4b", 0.5, 0.5, 0.5]], "relaxed_in": "r²SCAN", "before_relaxation": {"source": "a calculated one from the Open Quantum Materials Database", "space_group": "F-43m", "cell": {"a": 6.083}, "sites": [["Ti", "4a", 0, 0, 0], ["Ir", "4c", 0.25, 0.25, 0.25], ["Cu", "4d", 0.75, 0.75, 0.75], ["Zn", "4b", 0.5, 0.5, 0.5]]}}, "notes_on_the_results": {"notes": ["No lower state came from starting with parallel or opposed spins."]}, "run_times": {"relaxation_and_ground_state": ["The learned potential PET-MAD, first guess at the structure, which DFT may not use (4 atoms): 11 s on 4 vCPUs (AMD EPYC).", "r²SCAN single point, 7 runs: from 7 s (4 atoms, 6×6×6 k-mesh, spin-polarised) to 26 s (8 atoms, 256 k-points, spin-polarised, light settings) on 4 vCPUs (Intel Xeon), summing to 93 s.", "r²SCAN relaxation, 2 runs (4 atoms): 10 s (9×9×9 k-mesh, 3 steps) and 25 s (16×16×16 k-mesh, 4 steps) on 4 vCPUs (Intel Xeon).", "r²SCAN single point with band energies (4 atoms, 9×9×9 k-mesh, bands at 132 k-points): 12 s on 4 vCPUs (Intel Xeon).", "r²SCAN single point with density of states (4 atoms, 14×14×14 k-mesh): 17 s on 4 vCPUs (Intel Xeon).", "r²SCAN+SOC single point with density of states (4 atoms, 14×14×14 k-mesh): 13 s on 16 vCPUs (Intel Xeon).", "Together these used 15 vCPU-minutes."]}}